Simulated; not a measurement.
{"formula": "BaZrS3", "space_group": "Pm-3m", "property": "band gap under pressure", "method": {"name": "r²SCAN+rVV10, from cells of slightly less and more volume with the shape and atoms relaxed, at 0 K", "program": "dft", "known_error": "In our tests of r²SCAN on nine mostly stiff crystals without moments, the gap's dE/d ln V was on average 1.0 eV from the measured one and its dE/dP 7 meV per GPa, though a soft crystal's error per GPa can be many times that."}, "caution": "The crystal's structure or ground state is in some doubt; see the notes after the results.", "structure": {"cell": {"a": 5.013}, "sites": [["Ba", "1a", 0, 0, 0], ["Zr", "1b", 0.5, 0.5, 0.5], ["S", "3c", 0, 0.5, 0.5]], "relaxed_in": "r²SCAN+rVV10", "starting_structure": "a calculated one from the Alexandria database"}, "values": {"gap_slope_with_pressure_meV_per_GPa": -18.2, "gap_slope_with_log_volume_eV": 1.46, "least_direct_gap_slope_with_log_volume_eV": 2.07, "hydrostatic_bulk_modulus_GPa": 80.3}, "ground_state": {"method": "r²SCAN+rVV10", "program": "dft", "energy_above_hull_meV_per_atom": 36, "band_gap_eV": 0.77, "magnetic_order": "none"}, "notes_on_the_results": {"notes": ["With 2% less and more volume (steps of 0.02 in ln V), and the shape and atoms relaxed, the pressure changes by +1.67 and −1.54 GPa, which is a bulk modulus of 80.3 GPa.", "The r²SCAN+rVV10 gap changes by −32 meV when squeezed and by +27 meV when stretched, so dE/d ln V is 1.46 eV and dE/dP is −18.2 meV per GPa.", "The least direct gap changes by −44 meV when squeezed and by +39 meV when stretched, so its dE/d ln V is 2.07 eV and its dE/dP is −25.8 meV per GPa.", "The remaining notes are on the crystal's structure and ground state.", "The crystal's relaxation began in space group Amm2 with 5 atoms in the primitive cell, and ended within 0.03 Å of the higher symmetry of space group Pm-3m.", "The crystal lies 36 meV per atom above another structure of this formula, one from the Materials Project in space group Pnma.", "At its size, the gap in r²SCAN+rVV10 is typically 20 to 40% too narrow, by our tests, and can be under half the real one."]}, "run_times": {"this_property": ["r²SCAN+rVV10 relaxation in a fixed cell, 6 runs (5 atoms, 288 k-points, 1 step): 4 to 9 s each on 16 vCPUs (AMD EPYC), summing to 39 s.", "r²SCAN+rVV10 single point with band energies, 3 runs (5 atoms, bands at 33 k-points): from 8 s to 10 s (both of those: 180 k-points) on 4 vCPUs (Intel Xeon), summing to 28 s.", "Together these used 12 vCPU-minutes."]}}